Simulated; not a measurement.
{"what": "Decomposition of AlCl in the gas", "formula": "AlCl", "about": "The first step by which one uncharged molecule falls into two, in the gas, which competes with atomic layer deposition. Routes of several steps, chains of radicals, reactions between molecules and those on surfaces weren't searched, and any of them can be far faster. The molecule is a precursor, a co-reactant or a possible by-product of a cycle that deposits a conductor, and may never have been made. Formulas show which atoms are joined, and no multiple bonds.", "method": {"program": "The DFT code, in Gaussian basis sets, with all electrons and scalar relativity (X2C), but for the values that are marked as in plane waves.", "search": "The learned potential OrbMol-v2 searched each species' shapes, conformers and spins. It also ranked the breaking of every bond outside a ring, and the usual eliminations, in which an atom or group moves through a ring of up to six to another that then leaves. It sought the saddles of up to six with low products. DFT followed the loss of each ligand from a metal, and what the potential found likeliest of the rest. Retro-ene steps, those that break two bonds of a ring, and most within one alkyl group weren't searched.", "structures": "The lowest few forms of each low spin, and the saddles, were relaxed in PBE0-D3(BJ), which also gave the harmonic vibrations. That used x2c-TZVPPall on C and H, and the energies' basis on other atoms.", "energies": "Single points on those structures, each with a search for lower electronic states, in x2c-TZVPPall (quadruple zeta from K on) with added diffuse functions, and with no counterpoise correction. Open shells are unrestricted, and so is a singlet where that lowers it. Each species has the spin that is lowest in ωB97M-V, which is the main method, and a saddle has the molecule's. ωB97M(2) is a double hybrid, which can fail badly for a partly filled d shell.", "CCSD(T)": "On restricted Hartree–Fock orbitals, in x2c-TZVPPall, plus MP2's change on going to x2c-QZVPPall with added diffuse functions. Hf to Hg instead have cc-pwCVTZ-PP and cc-pwCVQZ-PP, with core potentials. The valence is correlated, with any shells just under it. It isn't extrapolated to a complete basis.", "plane_waves": "Four functionals that are used on metals' surfaces are shown for comparison, and enter no rate. They are PAW single points on the same structures and spins, with 10 Å or more between periodic images, and cutoffs centred on 510 or 570 eV. RPBE has no dispersion, and optB88-vdW is close kin to rev-vdW-DF2, so their agreement shows little.", "thermal_terms": "An ideal gas of rigid rotors with unscaled harmonic vibrations, in one conformer. The entropy of modes under about 100 cm⁻¹ is damped by Grimme's formula. All the methods share these terms, and the spin–orbit shift.", "charges_and_bond_orders": "Intrinsic charges come from the DFT code's own form of intrinsic atomic orbitals, and bond orders are Wiberg–Mayer indices in similar orbitals.", "rates": "A channel with a saddle has transition-state theory's rate, with no tunnelling. One without is a rough ceiling, as no path was calculated: the equilibrium constant, times the rate at which its products would rejoin at every collision of hard spheres 5 Å across. That ceiling and kT/h cap every channel. A barrier to rejoining, a change of spin or the need to line up can make the real rate lower by powers of ten. Each is then slowed to 100 Pa of N2 by Lindemann and Hinshelwood's formula, with strong collisions and harmonic states. They're forward rates alone, and an error of 10 kJ/mol changes one 8-fold at 300 °C. The shared entropies' error can be tenfold too, and isn't in the spread."}, "check_against_measurements": "On 36 measured main-group bond enthalpies (nearly all to H, halogens or alkyls, and none of them to Ga or In), ωB97M-V is off by a mean of 10 kJ/mol (3.1%), and passes the marks that were set beforehand. Those had too few cases like this molecule's fastest channel to check it. Against 5 measured rates of silanes' and aluminium alkyls' eliminations at high pressure, the rates were off by a mean factor of 18.1 in ωB97M-V, 19.8 in PBE0-D3(BJ) and 86.0 in r²SCAN-D4. As free-energy barriers, in ωB97M-V, 8 differences between them of over 0.2 eV (0.68 on average) were 29% off, and 100% had the right sign. So ωB97M-V missed our pass mark (tenfold, with differences under 50% off and 85% right in sign). No transition metal's rate was checked, nor the slowing at low pressure.", "searched": {"starts_of_the_molecule": 8, "channels_ranked_by_the_learned_potential": 1, "saddles_sought": 0, "saddles_that_it_found": 0}, "channels": [{"reaction": "AlCl → Al + Cl", "how": "a ligand leaves the metal", "products_less_the_molecule": {"enthalpy_at_298_K_kJ_per_mol": {"ωB97M-V": 516.8, "PBE0-D3(BJ)": 497.5, "r²SCAN-D4": 501.5, "ωB97M(2)": 508.2, "CCSD(T)": 496.8}, "agreement": "They agree on its sign, and span 20 kJ/mol, or 4% of ωB97M-V's.", "the_same_in_plane_waves": {"rev-vdW-DF2": 501.4, "r²SCAN+rVV10": 501.5, "optB88-vdW": 497.6, "RPBE": 480.4}, "spin–orbit_shift_within_those_kJ_per_mol (only degenerate radicals' and atoms' first-order lowering)": -4.6, "PBE0-D3(BJ)_entropy_at_298_K_and_1_bar_J_per_mol_K": 102}, "ceiling_on_the_forward_rate_at_300_°C": {"log10_per_s_in_100_Pa_of_N2": {"ωB97M-V": -39.8, "PBE0-D3(BJ)": -38.1, "r²SCAN-D4": -38.5, "ωB97M(2)": -39.1, "CCSD(T)": -38.0}, "in_ωB97M-V": {"at_high_pressure": {"log10_per_s": -31.8, "Arrhenius_energy_kJ_per_mol": 517, "log10_of_the_prefactor_per_s": 15.3}, "log10_of_the_share_of_10_Pa_of_this_reactant_that_this_step_alone_would_split_at_equilibrium": -18.9}}}], "these_channels_together": {"conditions": "10 Pa of the vapour in 100 Pa of N2. In ωB97M-V at 300 °C the fastest is AlCl → Al + Cl, which has only a ceiling. It's for single molecules, with no oligomer counted.", "fastest_of_them_at_300_°C": "the same in every method", "log10_of_the_ceiling_on_the_forward_rate_per_s": {"100 °C": {"ωB97M-V": -64.8, "PBE0-D3(BJ)": -62.1, "r²SCAN-D4": -62.7, "ωB97M(2)": -63.6, "CCSD(T)": -62.0}, "200 °C": {"ωB97M-V": -49.7, "PBE0-D3(BJ)": -47.6, "r²SCAN-D4": -48.0, "ωB97M(2)": -48.7, "CCSD(T)": -47.5}, "300 °C": {"ωB97M-V": -39.8, "PBE0-D3(BJ)": -38.1, "r²SCAN-D4": -38.5, "ωB97M(2)": -39.1, "CCSD(T)": -38.0}, "400 °C": {"ωB97M-V": -32.9, "PBE0-D3(BJ)": -31.4, "r²SCAN-D4": -31.8, "ωB97M(2)": -32.3, "CCSD(T)": -31.4}}, "spread_across_methods_in_powers_of_ten": {"100 °C": 2.8, "200 °C": 2.2, "300 °C": 1.8, "400 °C": 1.5}, "°C_at_which_the_ceiling_on_the_forward_rate_reaches_0.01_per_s": {"ωB97M-V": "over 800", "PBE0-D3(BJ)": "over 800", "r²SCAN-D4": "over 800", "ωB97M(2)": "over 800", "CCSD(T)": "over 800"}, "°C_at_which_AlCl → Al + Cl_alone_would_split_1%_of_10_Pa_of_its_reactant_at_equilibrium": {"ωB97M-V": "over 800", "PBE0-D3(BJ)": "over 800", "r²SCAN-D4": "over 800", "ωB97M(2)": "over 800", "CCSD(T)": "over 800"}}, "species": [{"species": "AlCl", "spin_in_ωB97M-V": "singlet", "in_PBE0-D3(BJ)": {"ligands": [{"ligand": "Cl", "count": 1, "distances_Å": {"Al–Cl": [2.147]}, "summed_bond_order": 1.04, "intrinsic_charge_e": -0.4}], "centre's_charge_e": {"intrinsic": 0.4, "Bader": 0.85}, "dipole_moment_D": 1.59, "highest_filled_level_eV": -7.03, "orbital_gap_eV": 5.34, "zero_point_energy_kJ_per_mol": 2.8, "entropy_at_298_K_J_per_mol_K": 228, "atoms_Å": "Al 0.000 0.000 0.000; Cl 1.008 1.030 1.591"}}, {"species": "Al", "spin_in_ωB97M-V": "doublet"}, {"species": "Cl", "spin_in_ωB97M-V": "doublet"}], "relaxed_again_in_plane_waves": {"method": "From the same search, relaxed in rev-vdW-DF2 with the spin held, and with vibrations by finite differences. Its entropy is harmonic, at 1 bar, with softer modes raised to 50 cm⁻¹.", "species": [{"species": "AlCl", "in_rev-vdW-DF2": {"spin": "singlet", "entropy_at_298_K_J_per_mol_K": 228, "wavenumbers_cm⁻¹_(imaginary_as_negative)": "447"}}]}, "run_times": ["search over shapes, conformers and spins, with the learned potential OrbMol-v2 (2 atoms): 14 s on 4 vCPUs (AMD EPYC).", "rev-vdW-DF2 relaxations and vibrations in plane waves, in the DFT code (2 atoms): 81 s on 8 vCPUs (AMD EPYC).", "single points in four functionals in plane waves, in the DFT code, 4 runs (1 to 2 atoms): 56 to 881 s each on 8 vCPUs (AMD EPYC).", "PBE0-D3(BJ) relaxations and vibrations, in the DFT code, 3 runs (1 to 2 atoms): 5 to 8 s each on 4 vCPUs (AMD EPYC).", "single points in four functionals, with PBE0's charges and bond orders, in the DFT code, 3 runs (1 to 2 atoms): 4 to 14 s each on 4 vCPUs (AMD EPYC).", "survey of the ways to fall apart, with the learned potential OrbMol-v2 (2 atoms): 15 s on 4 vCPUs (AMD EPYC).", "CCSD(T) in a triple-zeta basis, and MP2 in a quadruple-zeta one, in the DFT code, 3 runs (1 to 2 atoms): 3 to 5 s each on 4 vCPUs (AMD EPYC)."]}